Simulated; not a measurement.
{"formula": "HgSnS", "space_group": "P2_1/m", "property": "lattice thermal conductivity", "of": {"temperature_K": 600}, "method": {"name": "the phonons' Boltzmann equation by relaxation times, with three-phonon and isotope scattering but none by electrons, and wave-like tunnelling between branches, on forces from r²SCAN+rVV10", "program": "The DFT code and phono3py 4.13, with our own scripts for the force constants", "known_error": "In our tests near 300 K, some in PBEsol, crystals that were too anharmonic for this method or had imaginary modes came out at 0.3 to 4 times the measured value."}, "notes": ["The crystal is taken as perfectly ordered, and any mixing of its elements on one kind of site, as in a solid solution, would usually lower the conductivity, and greatly if their masses differ widely.", "The supercells' electrons are smeared by 0.2 eV, which weakens any anomaly that comes from the Fermi surface.", "Wavevectors q are in the reciprocal axes of the conventional cell.", "The values leave out spin–orbit coupling."], "caution": "Some of these results are doubtful; see the notes after them.", "values": {"conductivity_W_per_m_K": null}, "structure": {"cell": {"a": 6.29, "b": 3.923, "c": 7.184, "beta": 112.18}, "sites": [["Hg", "2e", 0.072, 0.25, 0.3725], ["Sn", "2e", 0.2454, 0.25, 0.005], ["S", "2e", 0.5005, 0.25, 0.7837]], "relaxed_in": "r²SCAN+rVV10", "starting_structure": "a calculated one from the Alexandria database"}, "ground_state": {"method": "r²SCAN+rVV10", "program": "dft", "energy_above_hull_meV_per_atom": 92, "magnetic_order": "none"}, "notes_on_the_results": {"notes": ["The conductivity isn't settled, since the fitted force constants give imaginary phonons, among them one of 5i cm⁻¹ at q = (1/6, 1/4, −5/12) (in the Brillouin zone of P2_1/m), with 83% of its kinetic energy on Hg and 13% on Sn, which may be the fit's error or a real instability.", "With the imaginary modes simply left out, phono3py gives 0.29 W/(m K) at 600 K, as a mean over directions, with principal values from 0.23 to 0.38. That is by relaxation times and tunnelling, and without four-phonon scattering. It may be far off, and counts as no value. In our test in DFT, five real crystals with modes of up to 110i cm⁻¹ came out at 0.3 to 1.9 times their measured conductivities.", "In r²SCAN+rVV10 the crystal has no gap, or one of under 0.1 eV. Heat that electrons carry, which is most of a good metal's, is left out, and so is their scattering of phonons. In our test, InAs, InSb and black phosphorus, whose calculated gaps are under 0.1 eV, came within 13% of their measured conductivities. Cu, TiC and θ-TaN came within 15% of the lattice's part in published calculations that have that scattering, but W was 4 times as high. Al was about 2 to 3.5 times as high as published even without it. TiN, HfN, TaC and NbC, which were checked for their high values, were 4 to 9 times as high as published lattice parts.", "A separate calculation of its harmonic spectrum, by frozen waves, found no imaginary mode at its own wavevectors.", "The remaining notes are on the crystal's structure and ground state.", "The ground state's bands, in r²SCAN+rVV10, touch or overlap only slightly, and that functional can close a real gap."]}, "run_times": {"this_property": ["Drawing of randomly displaced supercells: 1 s on 4 vCPUs (AMD EPYC).", "r²SCAN+rVV10 single point, 248 runs: from 10 s (18 atoms, 36 k-points) to 55 s (30 atoms, 42 k-points) on 16 vCPUs, summing to 87 min.", "phono3py, harmonic phonons, after a fit of force constants to given forces (6 atoms, 1,881 q-points): 37 s on 16 vCPUs (Intel Xeon).", "phono3py, phonon Boltzmann transport by relaxation times with three-phonon scattering, after a fit of force constants to given forces (6 atoms, 1,881 q-points): 4.5 min on 16 vCPUs (Intel Xeon).", "Together these used 25 vCPU-hours."]}}